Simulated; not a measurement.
{"formula": "MnPt3Ge", "space_group": "P-1", "property": "electric field gradients and quadrupole couplings", "method": {"name": "r²SCAN", "program": "dft", "known_error": "These runs use the DFT code's usual PAW data, as the ground state did."}, "notes": ["The gradients are for atoms at rest. Vzz is the tensor's principal value of largest size. A coupling is the size of eQVzz/h, for the isotope's tabulated quadrupole moment Q (Stone, IAEA, INDC(NDS)-0833, 2021). A site's number counts its element's sites in the structure's order.", "Spin–orbit coupling is left out, which can move the gradients at and beside Pt. In our tests it moved some heavy elements' by next to nothing, and Bi's in Bi₂Se₃ by over half.", "The gradients are those of the magnetic state, whose order, uneven filling of the orbitals or slight distortion can give a site a gradient or an asymmetry that the structure's symmetry forbids. Where it makes a site's atoms differ, the largest is given. An NQR line leaves out the hyperfine field of that order, which would split it.", "The remaining notes are on the crystal's structure and ground state.", "r²SCAN can give a metal moments that are too large, or that the real one lacks, and can choose the wrong order."], "caution": "Some of these results are doubtful; see the notes after them.", "values": {"sites": {"Mn": {"Vzz_1e21_V_per_m2": -3.31, "asymmetry": 0.94, "isotope": "55Mn", "quadrupole_coupling_size_MHz": 26.4, "highest_NQR_line_MHz": 7.06}, "Pt1": {"Vzz_1e21_V_per_m2": 13.1, "asymmetry": 0.42, "Vzz_axis": "at 33° to its shortest bond (to Ge)"}, "Pt2": {"Vzz_1e21_V_per_m2": -7.0, "asymmetry": 0.38, "Vzz_axis": "at 60° to its shortest bond (to Ge)"}, "Pt3": {"Vzz_1e21_V_per_m2": 9.58, "asymmetry": 0.82, "Vzz_axis": "at 24° to its shortest bond (to Ge)"}, "Ge": {"Vzz_1e21_V_per_m2": 7.38, "asymmetry": 0.07, "isotope": "73Ge", "quadrupole_coupling_size_MHz": 35.0, "highest_NQR_line_MHz": 5.83}}}, "structure": {"cell": {"a": 4.684, "b": 4.671, "c": 7.537, "alpha": 80.95, "beta": 76.14, "gamma": 74.28}, "sites": [["Mn", "2i", 0.106, 0.3005, 0.1845], ["Pt", "2i", 0.0369, 0.7658, 0.3815], ["Pt", "2i", 0.296, 0.7973, 0.0014], ["Pt", "2i", 0.4553, 0.7275, 0.6215], ["Ge", "2i", 0.4094, 0.2125, 0.7509]], "relaxed_in": "r²SCAN", "starting_structure": "a calculated one from the Alexandria database"}, "ground_state": {"method": "r²SCAN", "program": "dft", "energy_above_hull_meV_per_atom": 97, "magnetic_order": "antiferromagnetic"}, "notes_on_the_results": {"notes": ["By Löwdin's projections in the DFT code, Pt1's d orbitals hold 9.09 electrons, and dxy + dx²−y² − (dxz + dyz)/2 − dz² is +0.08, with z along the axis of Vzz; Pt2's d orbitals hold 9.12 electrons, and dxy + dx²−y² − (dxz + dyz)/2 − dz² is +0.01, with z along the axis of Vzz; Pt3's d orbitals hold 9.06 electrons, and dxy + dx²−y² − (dxz + dyz)/2 − dz² is +0.05, with z along the axis of Vzz. These counts move charge from anions to cations, so they compare only between sites with like neighbours, and to about 0.03 electron. A positive imbalance makes Vzz more positive, but uneven p orbitals, which aren't counted, often outweigh it.", "The gradient at Pt1, Pt2 and Pt3 is what is left of large parts that cancel.", "At Mn and Ge, a coarser mesh of k-points may change the gradient by up to a quarter, or by 0.04 × 10²¹ V/m² where it is small.", "We haven't compared a gradient at Pt1, Pt2 and Pt3 with measurement, so the known error doesn't cover it.", "Where the asymmetry is near 1, Vzz's sign and axis say little."]}, "run_times": {"this_property": ["r²SCAN single point with electric field gradients (20 atoms, 648 k-points, spin-polarised): 6.0 min on 60 vCPUs (Intel Xeon).", "r²SCAN single point with electric field gradients on a coarser k-mesh as a check (20 atoms, 330 k-points, spin-polarised): 3.7 min on 16 vCPUs (Intel Xeon).", "r²SCAN single point (20 atoms, 330 k-points, spin-polarised): 3.2 min on 16 vCPUs (AMD EPYC).", "Together these used 7.8 vCPU-hours."]}}